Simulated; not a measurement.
{"formula": "NbWIrPt", "space_group": "Pmmm", "property": "plasma frequency and Fermi velocity", "method": {"name": "r²SCAN", "program": "The DFT code and BoltzTraP2 26.3.1", "known_error": "In our tests on 28 metals, its plasma frequencies missed the measured ones by 13% in the median and were mostly too high, most of all in the magnets Fe and FeSn, at 1.7 and 2.6 times the measured."}, "notes": ["BoltzTraP2 interpolated the bands from 510 irreducible k-points. The sums over the Fermi surface are at 300 K, without spin–orbit coupling. The plasma frequency is Drude's, unscreened. All electrons are taken to have one mean free path λ, which isn't calculated. Correlations that make electrons heavier are left out."], "values": {"plasma_frequency_eV": 6.57, "rms_fermi_velocity_1e5_m_per_s": 7.66, "resistivity_times_mean_free_path_1e-16_ohm_m2": 9.13, "lowest_plasma_frequency_eV": 6.35, "highest_plasma_frequency_eV": 6.68, "resistivity_times_mean_free_path_along_best_axis_1e-16_ohm_m2": 8.75, "resistivity_times_mean_free_path_along_worst_axis_1e-16_ohm_m2": 9.85}, "structure": {"cell": {"a": 3.926, "b": 3.937, "c": 4.003}, "sites": [["Nb", "1a", 0, 0, 0], ["W", "1f", 0.5, 0.5, 0], ["Ir", "1g", 0, 0.5, 0.5], ["Pt", "1d", 0.5, 0, 0.5]], "relaxed_in": "r²SCAN", "starting_structure": "a calculated one from the Alexandria database"}, "ground_state": {"method": "r²SCAN", "program": "dft", "energy_above_hull_meV_per_atom": 67, "magnetic_order": "none"}, "notes_on_the_results": {"notes": ["The plasma frequency is 6.68 eV along a, 6.68 along b and 6.35 along c, with a root mean square of 6.57. On their own k-mesh, these sums have 0.44 states per eV and atom at the Fermi level.", "The resistivity times λ is 8.75 × 10⁻¹⁶ Ω m² along a, 8.87 along b and 9.85 along c, with a harmonic mean of 9.13."]}, "run_times": {"this_property": ["r²SCAN single point with band energies, 3 runs (4 atoms, 686 k-points): from 14 s (bands at 200 k-points) to 18 s (bands at 320 k-points) on 4 vCPUs (AMD EPYC), summing to 50 s.", "BoltzTraP2, band interpolation and Boltzmann transport, 2 runs (4 atoms, 6 bands): 12 s (200 irreducible k-points) and 13 s (510 irreducible k-points) on 4 vCPUs (AMD EPYC).", "Together these used 5.0 vCPU-minutes."]}}